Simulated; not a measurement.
{"formula": "V2Ni8Pd", "space_group": "P-1", "property": "plasma frequency and Fermi velocity", "method": {"name": "r²SCAN", "program": "The DFT code and BoltzTraP2 26.3.1", "known_error": "In our tests on 28 metals, its plasma frequencies missed the measured ones by 13% in the median and were mostly too high, most of all in the magnets Fe and FeSn, at 1.7 and 2.6 times the measured."}, "notes": ["BoltzTraP2 interpolated the bands from 14042 irreducible k-points. The sums over the Fermi surface are at 300 K, without spin–orbit coupling. The plasma frequency is Drude's, unscreened. All electrons are taken to have one mean free path λ, which isn't calculated. Correlations that make electrons heavier are left out."], "structure": {"cell": {"a": 4.327, "b": 5.641, "c": 5.654, "alpha": 107.36, "beta": 105.23, "gamma": 98.19}, "sites": [["V", "2i", 0.1071, 0.7973, 0.3658], ["Ni", "2i", 0.192, 0.6316, 0.7267], ["Ni", "2i", 0.2751, 0.4599, 0.094], ["Ni", "2i", 0.3558, 0.2709, 0.4553], ["Ni", "2i", 0.4462, 0.0906, 0.8045], ["Pd", "1a", 0, 0, 0]], "relaxed_in": "r²SCAN", "starting_structure": "a calculated one from the Alexandria database"}, "values": {"plasma_frequency_eV": 2.34, "rms_fermi_velocity_1e5_m_per_s": 1.69, "resistivity_times_mean_free_path_1e-16_ohm_m2": 16.7, "lowest_plasma_frequency_eV": 2.06, "highest_plasma_frequency_eV": 2.55, "resistivity_times_mean_free_path_along_best_axis_1e-16_ohm_m2": 14.0, "resistivity_times_mean_free_path_along_worst_axis_1e-16_ohm_m2": 21.1}, "ground_state": {"method": "r²SCAN", "program": "dft", "energy_above_hull_meV_per_atom": 77, "magnetic_order": "none"}, "notes_on_the_results": {"notes": ["The plasma frequency is 2.55 eV at 27° from [110], 2.39 at 25° from [10−1] and 2.06 at 10° from [1−11], with a root mean square of 2.34. On their own k-mesh, these sums have 0.82 states per eV and atom at the Fermi level.", "The resistivity times λ is 14.0 × 10⁻¹⁶ Ω m² at 18° from [111], 16.4 at 12° from [10−1] and 21.1 at 8° from [1−11], with a harmonic mean of 16.7."]}, "run_times": {"this_property": ["r²SCAN single point with band energies, 35 runs (11 atoms, 378 k-points): from 13 s (bands at 441 k-points) to 46 s (bands at 826 k-points) on 16 vCPUs, summing to 13 min.", "BoltzTraP2, band interpolation and Boltzmann transport, 3 runs (11 atoms, 9 bands): from 9 s (309 irreducible k-points) to 41 s (2,312 irreducible k-points) on 4 vCPUs (AMD EPYC), summing to 61 s.", "BoltzTraP2, band interpolation and Boltzmann transport, 2 runs (11 atoms, 9 bands): 2.0 min (6,511 irreducible k-points) and 12 min (14,042 irreducible k-points) on 32 vCPUs (AMD EPYC).", "Together these used 11 vCPU-hours."]}}